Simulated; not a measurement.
{"formula": "Cu3Mn2O8", "space_group": "P-1", "property": "relaxed structure and formation energy", "method": {"name": "r²SCAN+U (U = 3 eV on Cu and 1.7 eV on Mn)", "program": "dft", "known_error": "On oxides, oxysalts and halides of mono- and divalent Cu in our tests, each left out of the fit of its elements' energies, it missed measured formation enthalpies by 0.02 eV per atom on average. Its competing phases and elements may have used any of our builds. Put on one zero, their energies agreed within 0.13 meV per atom in nine of ten, but about one magnetic run in fifty ended in another state."}, "notes": ["The hull is built from a list of measured and predicted phases of these elements, in the same method. Most of those were relaxed by a learned potential and then loosely by DFT, which in a few left the potential's cell as it was.", "The energies of the metals with a U, and of O₂, F₂ and Cl₂, each have a shift that is fitted to measured formation enthalpies.", "A label such as Cu1 counts that element's sites, in the structure's order.", "The formation energy is relative to Cu's fitted energy, Mn's fitted energy and O₂'s fitted energy.", "Its gap is called direct or indirect in the zone of the magnetic cell, which is twice as large as the crystal's primitive cell and folds its bands.", "In our tests on ten oxides and oxychlorides of divalent Cu, the gap in r²SCAN with a U missed measured ones by 0.4 eV on average, and was from 1.0 too narrow to 0.4 too wide.", "r²SCAN+U can choose the wrong magnetic order, or give one to a crystal that really has none.", "Where Cu is beyond divalent, the gap and the moments can be false: r²SCAN with a U gave both to LaCuO₃, whose films are paramagnetic metals (Wang et al., arXiv:2504.07369, 2025)."], "caution": "Some of these results are doubtful; see the notes after them.", "values": {"formation_energy_eV_per_atom": -1.033, "energy_above_hull_meV_per_atom": 190, "band_gap_eV": 0.97, "gap_is_direct": false, "least_direct_gap_eV": 1.02, "density_g_per_cm3": 4.72, "volume_Å3_per_atom": 11.59, "magnetic_order": "antiferromagnetic", "kind_of_order_is_decided_in_this_method": true, "net_moment_μB_per_formula_unit": 0.0, "dimensions_of_bonding": 3, "is_polar": false, "nearest_neighbours_Å": {"Mn–O": 1.64, "Cu–O": 1.9}, "neighbours": {"Cu1": "4 O (2 at 1.90 and 2 at 1.97 Å) [CuO₄ square]", "Cu2": "5 O (4 at 1.92 to 1.98 and 1 at 2.26 Å)", "Mn": "4 O at 1.64 to 1.73 Å [MnO₄ tetrahedron, angles 105 to 114°]", "O1": "1 Mn at 1.64 Å and 1 Cu at 1.96 Å (Mn–O–Cu 121°)", "O2 and O4": "1 Mn at 1.72 to 1.73 Å and 2 Cu at 1.90 to 1.98 Å", "O3": "1 Mn at 1.70 Å and 2 Cu at 1.97 and 2.26 Å"}, "shortest_distances_of_other_pairs_Å": {"Cu–Cu": 2.97, "Cu–Mn": 3.06, "Mn–Mn": 3.62}, "lowest_mixture_of_other_formulas": [{"formula": "CuO", "space_group": "C2/c", "share_of_atoms": 0.462, "formation_energy_eV_per_atom": -0.813, "structure_is_from": "the Materials Project"}, {"formula": "MnO2", "space_group": "P4_2/mnm", "share_of_atoms": 0.462, "formation_energy_eV_per_atom": -1.836, "structure_is_from": "the Materials Project"}, {"formula": "O2", "share_of_atoms": 0.077}], "energy_above_that_mixture_meV_per_atom": 190}, "structure": {"cell": {"a": 5.05, "b": 5.372, "c": 6.406, "alpha": 69.58, "beta": 87.25, "gamma": 68.3}, "sites": [["Cu", "1a", 0, 0, 0], ["Cu", "2i", 0.2715, 0.2108, 0.3183], ["Mn", "2i", 0.3636, 0.3495, 0.7792], ["O", "2i", 0.1384, 0.6769, 0.6453], ["O", "2i", 0.2252, 0.2076, 0.0231], ["O", "2i", 0.3148, 0.6399, 0.1707], ["O", "2i", 0.3763, 0.1379, 0.6258]], "relaxed_in": "r²SCAN+U (U = 3 eV on Cu and 1.7 eV on Mn)", "before_relaxation": {"source": "a calculated one from the Open Quantum Materials Database", "space_group": "P-1", "cell": {"a": 4.926, "b": 5.272, "c": 6.316, "alpha": 70.23, "beta": 85.9, "gamma": 68.68}, "sites": [["Cu", "1a", 0, 0, 0], ["Cu", "2i", 0.2711, 0.2079, 0.3277], ["Mn", "2i", 0.363, 0.3548, 0.7776], ["O", "2i", 0.1452, 0.6909, 0.635], ["O", "2i", 0.2229, 0.2124, 0.0301], ["O", "2i", 0.3001, 0.639, 0.1795], ["O", "2i", 0.3567, 0.1195, 0.6398]]}}, "notes_on_the_results": {"notes": ["DFT reaches this structure both by itself and after a learned potential has taken the relaxation's first steps. No distortion of lower symmetry was looked for, except any that an order of spins or orbitals brings, so the crystal may be unstable against one.", "Through its 4 O, Cu1 shares corners with 4 Cu (Cu–O–Cu 114 to 124°) and 4 Mn. Through its 5 O, Cu2 shares an edge with 1 Cu, and corners with 2 Cu (Cu–O–Cu 114 to 124°) and 5 Mn. Through its 4 O, Mn shares corners with 7 Cu.", "Another structure of this formula, one built by analogy with a form of Cu₃V₂O₈, in space group P2_1/c, lies 5 meV per atom above the crystal, which counts as a tie, and its volume is about 5% smaller.", "In rougher runs, whose k-points may differ, another magnetic order lies only 3.4 meV per Cu or Mn atom above the one that is given, and has a gap in r²SCAN+U that is about 0.3 eV narrower.", "Occupations of the d shells' natural orbitals, out of 1 for each spin, with U = 3 eV on Cu and 1.7 eV on Mn: Cu1, majority 0.99 × 3, 0.98 × 2 and minority 0.99 × 3, 0.98, 0.39; Cu2, majority 0.99 × 4, 0.98 and minority 0.99 × 3, 0.98, 0.35; Mn, majority 0.98, 0.97, 0.50, 0.49, 0.46 and minority 0.39, 0.38, 0.37, 0.27, 0.25.", "The electrons with a U may settle in several states, and this is the lowest that a search found in this cell."]}, "run_times": {"relaxation_and_ground_state": ["The learned potential PET-OMat, first guess at the structure, which DFT may not use (13 atoms): 13 s on 4 vCPUs (AMD EPYC).", "r²SCAN+U single point, 5 runs (13 atoms): from 12 s (120 k-points, light settings) to 31 s (75 k-points, spin-polarised) on 4 vCPUs (AMD EPYC), summing to 1.8 min.", "r²SCAN+U single point, 49 runs (spin-polarised): from 6 s (13 atoms, 144 k-points, light settings) to 33 s (26 atoms, 160 k-points) on 16 vCPUs (AMD EPYC), summing to 12 min.", "r²SCAN+U search for the lowest filling of the orbitals, 3 runs (spin-polarised, light settings): from 32 s (26 atoms, 12 k-points) to 36 s (13 atoms, 18 k-points) on 4 vCPUs (AMD EPYC), summing to 1.7 min.", "r²SCAN+U relaxation, 6 runs (spin-polarised): from 10 s (13 atoms, 120 k-points, 2 steps) to 33 s (13 atoms, 120 k-points, 10 steps) on 16 vCPUs (AMD EPYC), summing to 2.0 min.", "r²SCAN+U single point with band energies, 3 runs (26 atoms, 160 k-points, spin-polarised): from 28 s (bands at 15 k-points) to 1.7 min (bands at 254 k-points) on 16 vCPUs (AMD EPYC), summing to 2.8 min.", "Together these used 4.7 vCPU-hours."]}}